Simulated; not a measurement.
{"formula": "Ta3Nb4V", "space_group": "P4/mmm", "property": "electric field gradients and quadrupole couplings", "method": {"name": "r²SCAN", "program": "dft", "known_error": "In our tests on 74 crystals, none a known magnet or with a U, 83 quadrupole couplings lay typically 10% from the measured ones, but small ones can be far off, and in four salts with nearly degenerate d orbitals Fe's Mössbauer splittings were mostly 1.6 to 3 times too large."}, "notes": ["The gradients are for atoms at rest. Vzz is the tensor's principal value of largest size. A coupling is the size of eQVzz/h, for the isotope's tabulated quadrupole moment Q (Stone, IAEA, INDC(NDS)-0833, 2021). A site's number counts its element's sites in the structure's order.", "Spin–orbit coupling is left out, which can move the gradients at and beside Ta. In our tests it moved some heavy elements' by next to nothing, and Bi's in Bi₂Se₃ by over half.", "The gradients are those of the magnetic state, whose order, uneven filling of the orbitals or slight distortion can give a site a gradient or an asymmetry that the structure's symmetry forbids. Where it makes a site's atoms differ, the largest is given. An NQR line leaves out the hyperfine field of that order, which would split it.", "The remaining notes are on the crystal's structure and ground state.", "r²SCAN can give a metal moments that are too large, or that the real one lacks, and can choose the wrong order."], "caution": "Some of these results are doubtful; see the notes after them.", "values": {"sites": {"Ta1": {"Vzz_1e21_V_per_m2": null}, "Ta2": {"Vzz_1e21_V_per_m2": -1.19, "asymmetry": 0.0, "isotope": "181Ta", "quadrupole_coupling_size_MHz": 91.6, "highest_NQR_line_MHz": 19.6}, "Nb1": {"Vzz_1e21_V_per_m2": 0.67, "asymmetry": 0.0, "Vzz_axis": "along c", "isotope": "93Nb", "quadrupole_coupling_size_MHz": 5.19, "highest_NQR_line_MHz": 0.865}, "Nb2": {"Vzz_1e21_V_per_m2": 0.31, "asymmetry": 0.0, "Vzz_axis": "along c (towards a neighbouring Nb)", "isotope": "93Nb", "quadrupole_coupling_size_MHz": 2.4, "highest_NQR_line_MHz": 0.4}, "V": {"Vzz_1e21_V_per_m2": -0.37, "asymmetry": 0.0, "isotope": "51V", "quadrupole_coupling_size_MHz": 0.465, "highest_NQR_line_MHz": 0.1}}}, "structure": {"cell": {"a": 3.286, "c": 13.056}, "sites": [["Ta", "1a", 0, 0, 0], ["Ta", "2g", 0, 0, 0.2545], ["Nb", "2h", 0.5, 0.5, 0.1282], ["Nb", "2h", 0.5, 0.5, 0.3821], ["V", "1b", 0, 0, 0.5]], "relaxed_in": "r²SCAN", "starting_structure": "a calculated one from the Alexandria database"}, "ground_state": {"method": "r²SCAN", "program": "dft", "energy_above_hull_meV_per_atom": 44, "magnetic_order": "antiferromagnetic"}, "notes_on_the_results": {"notes": ["In 10²¹ V/m², Vzz comes out as +0.19 (asymmetry 0.00) at Ta1. That isn't given as a value, since it changes much with the k-points.", "At Nb2, a coarser mesh of k-points changes the gradient by 20%.", "By Löwdin's projections, Nb1's d orbitals hold 4.42 electrons, and dxy + dx²−y² − (dxz + dyz)/2 − dz² is +0.01, with z along the axis of Vzz; Nb2's d orbitals hold 4.43 electrons, and dxy + dx²−y² − (dxz + dyz)/2 − dz² is 0.00, with z along the axis of Vzz. These counts move charge from anions to cations, so they compare only between sites with like neighbours, and to about 0.03 electron. A positive imbalance makes Vzz more positive, but uneven p orbitals, which aren't counted, often outweigh it.", "At Ta2 and V, a coarser mesh of k-points may change the gradient by up to a quarter, or by 0.04 × 10²¹ V/m² where it is small."]}, "run_times": {"this_property": ["r²SCAN single point with electric field gradients, 2 runs (16 atoms, spin-polarised): 26 s (324 k-points) and 35 s (726 k-points) on 16 vCPUs (AMD EPYC).", "r²SCAN single point (16 atoms, 324 k-points, spin-polarised): 35 s on 16 vCPUs (AMD EPYC).", "Together these used 26 vCPU-minutes."]}}